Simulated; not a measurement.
{"formula": "Hf5ZnBi3", "space_group": "P6_3/mcm", "property": "electric field gradients and quadrupole couplings", "method": {"name": "r²SCAN", "program": "dft", "known_error": "In our tests on 74 crystals, 83 quadrupole couplings of various elements lay typically 10% from the measured ones, and within 25% four times in five, though small ones can be far off."}, "notes": ["The gradients are for atoms at rest. Vzz is the tensor's principal value of largest size. A coupling is the size of eQVzz/h, for the isotope's tabulated quadrupole moment Q (Stone, IAEA, INDC(NDS)-0833, 2021, and for Bi arXiv:2503.19488). A site's number counts its element's sites in the structure's order. The gradients are calculated with harder PAW data than usual, which can change the gradients at elements other than Bi by about a tenth.", "Spin–orbit coupling is left out, which can move the gradients at and beside Hf and Bi. In our tests it moved some heavy elements' by next to nothing, and Bi's in Bi₂Se₃ by over half."], "caution": "Some of these results are doubtful; see the notes after them.", "structure": {"cell": {"a": 8.75, "c": 5.833}, "sites": [["Hf", "4d", "1/3", "2/3", 0], ["Hf", "6g", 0.2636, 0, 0.25], ["Zn", "2b", 0, 0, 0], ["Bi", "6g", 0.6132, 0, 0.25]], "relaxed_in": "r²SCAN", "starting_structure": "a calculated one from the Open Quantum Materials Database"}, "values": {"sites": {"Hf1": {"Vzz_1e21_V_per_m2": -10.7, "asymmetry": 0.0, "isotope": "177Hf", "quadrupole_coupling_size_MHz": 870, "highest_NQR_line_MHz": 186}, "Hf2": {"Vzz_1e21_V_per_m2": -7.44, "asymmetry": 0.3, "isotope": "177Hf", "quadrupole_coupling_size_MHz": 606, "highest_NQR_line_MHz": 129}, "Zn": {"Vzz_1e21_V_per_m2": 1.46, "asymmetry": 0.0, "isotope": "67Zn", "quadrupole_coupling_size_MHz": 4.3, "highest_NQR_line_MHz": 1.29}, "Bi": {"Vzz_1e21_V_per_m2": -9.75, "asymmetry": 0.31, "Vzz_axis": "at right angles to c", "isotope": "209Bi", "quadrupole_coupling_size_MHz": 99.5, "highest_NQR_line_MHz": 16.5}}}, "ground_state": {"method": "r²SCAN", "program": "dft", "energy_above_hull_meV_per_atom": 13, "magnetic_order": "none"}, "notes_on_the_results": {"notes": ["By Löwdin's projections, Bi's p orbital along the axis of Vzz holds 1.21 electrons, and the two across it 1.18 each on average. These counts move charge from anions to cations, so they compare only between sites with like neighbours, and to about 0.03 electron. In our tests an imbalance of under 0.2 electron followed the gradient poorly.", "At Hf1, Hf2 and Zn, a coarser mesh of k-points may change the gradient by up to a quarter, or by 0.04 × 10²¹ V/m² where it is small."]}, "run_times": {"this_property": ["r²SCAN single point with electric field gradients, 2 runs (18 atoms, 800 eV cutoff): 84 s (324 k-points) and 2.8 min (704 k-points) on 16 vCPUs (Intel Xeon).", "r²SCAN single point (18 atoms, 324 k-points): 16 s on 16 vCPUs (AMD EPYC).", "Together these used 72 vCPU-minutes."]}}